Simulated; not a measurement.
{"formula": "GaCrCl2F", "space_group": "P4/mmm", "property": "refractive index and optical absorption", "method": {"name": "r²SCAN+U by independent particles, moved to HSE06's gap, without excitons, local fields, phonons or spin–orbit coupling", "program": "dft", "known_error": "We have no test on magnets, and in our tests on 54 other crystals with direct gaps over 1.2 eV, it missed the refractive index measured below the gap by 3% on average."}, "notes": ["In a magnet one shift for all transitions is crude, and those within an ion's own shell, which colour many such crystals, are missing. Its magnetic order, with its orbitals, has less symmetry than the given structure, and so adds to any difference between polarisations. Domains, or warmth, would average that part out.", "The onsets share the error of HSE06's gap. In our tests on 44 magnetic insulators of 3d metals, HSE06 missed the measured gap, mostly an edge of absorption, by 0.7 eV on average, and was usually too wide.", "The remaining notes are on the crystal's structure and ground state.", "In our tests on five chlorides and bromides, the gap in r²SCAN with a U was up to 1.5 eV too narrow. We have tested no fluoride, whose gap may be several eV too narrow.", "r²SCAN+U can choose the wrong magnetic order, or give one to a crystal that really has none."], "caution": "Some of these results are doubtful; see the notes after them.", "values": {"refractive_index_at_long_wavelengths": 2.04, "electronic_permittivity": 4.15, "refractive_index_at_589_nm": 2.14, "refractive_index_at_589_nm_by_polarisation": {"across c": 2.2, "along c": 2.01}, "birefringence_at_long_wavelengths": 0.179, "birefringence_at_589_nm": 0.283, "abbe_number": null, "onset_of_direct_absorption_at_1_per_μm_eV": 2.96, "onset_above_band_gap_eV": 1.3, "onset_of_direct_absorption_at_10_per_μm_eV": 3.02, "direct_absorption_at_589_nm_per_μm": 0, "efficiency_of_an_ideal_solar_cell_0.5_μm_thick_by_direct_absorption_percent": 2.4}, "structure": {"cell": {"a": 5.131, "c": 3.884}, "sites": [["Ga", "1a", 0, 0, 0], ["Cr", "1d", 0.5, 0.5, 0.5], ["Cl", "2e", 0, 0.5, 0.5], ["F", "1c", 0.5, 0.5, 0]], "relaxed_in": "r²SCAN+U (U = 1 eV on Cr)", "starting_structure": "a calculated one from the Alexandria database"}, "ground_state": {"method": "r²SCAN+U", "program": "dft", "energy_above_hull_meV_per_atom": 115, "magnetic_order": "antiferromagnetic", "kind_of_order_is_decided_in_this_method": false}, "notes_on_the_results": {"notes": ["Every transition is moved up by 1.06 eV, which makes the least direct gap 2.92 eV, as in HSE06. The band gap in HSE06 is 1.66 eV, and without phonons nothing is absorbed between the two.", "The transition across r²SCAN+U's least direct gap is forbidden or nearly so: its Kane energy 2|p|²/m is under 0.01 eV. The first transition at that point whose mean Kane energy is 1 eV or more lies 1.14 eV higher.", "Some polarisation reaches 1 per μm at 2.95 eV, and at 3.88 eV all of them do, a spread of 0.93 eV. By axis, it is first reached at 2.96 eV across c and 3.88 eV along c.", "Up to 10 eV, the mean ε₂, smoothed by 0.1 eV, has peaks of 2.9 at 3.2 eV, 8.4 at 6.1 eV and 5.6 at 6.9 eV.", "The mean index rises by 0.1120 from 656 to 486 nm, for an Abbe number of 10.2, which doesn't count, since with phonons the crystal would absorb some of that light across its indirect gap.", "Sunlight (AM1.5G) offers 23.6 mA/cm² above the band gap of 1.66 eV, of which a film 500 nm thick on a mirror, with no reflection at its front, absorbs 2.0 by direct transitions. With only the radiative loss of a perfect absorber with that gap, a film's efficiency would be 2.4%. With so indirect a gap a real film also absorbs with a phonon's help, as silicon does, and could be far more efficient.", "The order of its spins splits polarisations that the given structure makes alike, so the spread of the onsets is unsure, and the birefringence may owe something to that order.", "The remaining notes are on the crystal's structure and ground state.", "The magnetic order is in doubt, since the runs that ranked the orders may have filled the orbitals differently.", "In its magnetic order, a distortion strains the crystal by up to 0.8%, which is averaged out in the structure that is given."]}, "run_times": {"this_property": ["HSE06 single point with band energies (10 atoms, 36 k-points, bands at 6 k-points, spin-polarised): 26 s on 16 vCPUs (Intel Xeon).", "r²SCAN+U single point with independent-particle optics (10 atoms, 512 k-points, 98 bands, k·p interpolation between the k-points, spin-polarised): 66 s on 16 vCPUs (Intel Xeon).", "r²SCAN+U single point with independent-particle optics (10 atoms, 512 k-points, 1 k-point for the optics, 27 empty bands, spin-polarised): 27 s on 16 vCPUs (Intel Xeon).", "Together these used 32 vCPU-minutes."]}}